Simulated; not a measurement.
{"formula": "Cs2ZnFe(CN)6", "space_group": "Fm-3m", "property": "spin–orbit splittings at the band edges", "method": {"name": "r²SCAN with spin–orbit coupling", "program": "dft", "known_error": "In our tests on 11 semiconductors with no atom heavier than tellurium, r²SCAN's split-off energies were typically 5% under the measured ones (in Carrier and Wei, arXiv:cond-mat/0403409), while its gaps are usually too narrow, and its spin splittings have had only one test against measurement (Sakano et al., arXiv:1205.3005)."}, "notes": ["The bands, and so the gap, were made self-consistent with spin–orbit coupling, with no atom moved.", "The crystal has an inversion, which with time reversal keeps every level twofold, so no band's spins are split.", "The remaining notes are on the crystal's structure and ground state.", "The gap in r²SCAN is typically 20 to 30% too narrow, by our tests."], "structure": {"cell": {"a": 10.349}, "sites": [["Cs", "8c", 0.25, 0.25, 0.25], ["Zn", "4a", 0, 0, 0], ["Fe", "4b", 0.5, 0.5, 0.5], ["C", "24e", 0.3185, 0, 0], ["N", "24e", 0.2056, 0, 0]], "relaxed_in": "r²SCAN", "starting_structure": "a calculated one from the Materials Project"}, "values": {"r²SCAN_gap_without_the_coupling_eV": 4.63, "r²SCAN_gap_with_the_coupling_eV": 4.6, "valence_top_at": "X", "conduction_bottom_at": "Γ", "valence_spin_splitting_meV": 0, "valence_spin_splitting_coefficient_α_eV_Å": 0, "conduction_spin_splitting_meV": 0, "conduction_spin_splitting_coefficient_α_eV_Å": 0}, "ground_state": {"method": "r²SCAN", "program": "dft", "energy_above_hull_meV_per_atom": 11, "magnetic_order": "none"}, "notes_on_the_results": {"notes": ["Without the coupling, neither edge is a threefold level that lies clear of the other bands, so no split-off energy is given."]}, "run_times": {"this_property": ["r²SCAN+SOC single point with band energies (16 atoms, 4×4×4 k-mesh, with a search for the band edges over many further k-points): 8 s on 16 vCPUs (Intel Xeon)."]}}